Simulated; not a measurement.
{"formula": "Na3PbIn3Br8", "space_group": "R-3m", "property": "effective masses", "method": {"name": "r²SCAN+rVV10 without spin–orbit coupling or phonons, as the bare bands' conductivity masses, averaged over each edge's carriers at 300 K", "program": "The DFT code and BoltzTraP2 26.3.1", "known_error": "In our tests against HSE06 with spin–orbit coupling, r²SCAN's mean masses were 8% off for the electrons of 12 semiconductors and 13% off for the holes of nine, which were mostly too light."}, "notes": ["A carrier's mass is the harmonic mean over directions.", "The distance to the next band is the least at one k-point, among the states within 0.1 eV of the edge.", "Spin–orbit coupling on its heavy atoms can change the masses markedly.", "Coordinates of k are in the reciprocal axes of the conventional cell.", "The remaining notes are on the crystal's structure and ground state.", "Without spin–orbit coupling, the gap in r²SCAN+rVV10 of a halide of Tl or Pb is typically about 10% too narrow."], "structure": {"cell": {"a": 8.569, "c": 22.84}, "sites": [["Na", "9d", 0.5, 0, 0.5], ["Pb", "3b", 0, 0, 0.5], ["In", "9e", 0.5, 0, 0], ["Br", "6c", 0, 0, 0.2383], ["Br", "18h", 0.1629, 0.8371, 0.0933]], "relaxed_in": "r²SCAN+rVV10", "starting_structure": "a calculated one from the Alexandria database"}, "values": {"electron_mass_mₑ": 0.56, "electron_masses_by_direction_mₑ": {"in the ab plane": 0.59, "along c": 0.51}, "electron_density_of_states_mass_mₑ": 0.54, "effective_density_of_conduction_states_at_300_K_per_cm3": 1e+19, "conduction_bottom_at": "Γ", "distance_to_the_next_conduction_band_eV": 0.38, "hole_mass_mₑ": 1.0, "hole_masses_by_direction_mₑ": {"in the ab plane": 3.5, "along c": 0.42}, "hole_density_of_states_mass_mₑ": 1.9, "effective_density_of_valence_states_at_300_K_per_cm3": 6.4e+19, "valence_top_at": "zone-boundary point k = (0, 0, 1.5)", "distance_to_the_next_valence_band_eV": 0.18}, "ground_state": {"method": "r²SCAN+rVV10", "program": "dft", "energy_above_hull_meV_per_atom": 53, "magnetic_order": "none"}, "run_times": {"this_property": ["r²SCAN+rVV10 single point with band energies, 6 runs (15 atoms, 25 k-points): from 9 s (bands at 19 k-points) to 44 s (bands at 320 k-points) on 16 vCPUs (Intel Xeon), summing to 2.7 min.", "BoltzTraP2, band interpolation and Boltzmann transport (15 atoms, 6 bands, 420 irreducible k-points): 10 s on 4 vCPUs (AMD EPYC).", "Together these used 44 vCPU-minutes."]}}